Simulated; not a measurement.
{"formula": "SrIrPdGaSn", "space_group": "P4/nmm", "property": "Mössbauer parameters", "of": {"nucleus": "193Ir"}, "method": {"name": "r²SCAN", "program": "dft", "known_error": "These runs use's own PAW data, which differ from the ground state's."}, "notes": ["Spin–orbit coupling is left out, which can move the gradients at and beside Ir and Sn. In our tests it moved some heavy elements' by next to nothing, and Bi's in Bi₂Se₃ by over half."], "structure": {"origin_choice": 2, "cell": {"a": 4.55, "c": 10.16}, "sites": [["Sr", "2c", 0.25, 0.25, 0.2354], ["Ir", "2c", 0.25, 0.25, 0.6394], ["Pd", "2a", 0.75, 0.25, 0], ["Ga", "2c", 0.25, 0.25, 0.8822], ["Sn", "2b", 0.75, 0.25, 0.5]], "relaxed_in": "r²SCAN", "starting_structure": "a calculated one from the Open Quantum Materials Database"}, "values": {"sites": {"Ir": {"isomer_shift_mm_per_s": 0.51, "quadrupole_splitting_mm_per_s": -1.26, "Vzz_1e21_V_per_m2": -8.18, "asymmetry": 0, "Vzz_axis": "along c (towards a neighbouring Ga)"}}}, "ground_state": {"method": "r²SCAN", "program": "dft", "energy_above_hull_meV_per_atom": 51, "magnetic_order": "none"}, "notes_on_the_results": {"notes": ["The parameters are for atoms at rest. Velocities are for the γ ray of 73 keV. The splitting has the sign of eQVzz, for the ground level's tabulated quadrupole moment Q of +751 mb (Stone, IAEA, INDC(NDS)-0833, 2021).", "By Löwdin's projections in the DFT code, Ir's d orbitals hold 8.24 electrons, and dxy + dx²−y² − (dxz + dyz)/2 − dz² is +0.02, with z along the axis of Vzz. These counts move charge from anions to cations, so they compare only between sites with like neighbours, and to about 0.03 electron. A positive imbalance makes Vzz more positive, but uneven p orbitals, which aren't counted, often outweigh it.", "The isomer shift is against Ir metal, from the density at the nucleus by a straight line that is fitted to the measured shifts of 7 sites. So few sites make the known error itself unsure, and five of them are complex ions, which we calculated in salts of our own choice."]}, "run_times": {"this_property": ["r²SCAN single point with electric field gradients (10 atoms, 1,960 k-points): 81 s on 4 vCPUs (Intel Xeon).", "r²SCAN single point with electric field gradients on a coarser k-mesh as a check (10 atoms, 968 k-points): 35 s on 4 vCPUs (Intel Xeon).", "r²SCAN single point (10 atoms, 432 k-points): 20 s on 4 vCPUs (AMD EPYC).", "Together these used 9.1 vCPU-minutes."]}}